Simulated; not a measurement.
{"material": "amorphous Ti₃₀Nb₂₆Ta₂₄Hf₂₀ oxide", "nominal_atomic_percent": {"Hf": 6.15, "Nb": 8.0, "O": 69.23, "Ta": 7.38, "Ti": 9.23}, "how_its_cells_were_made": "The learned potential PET-MAD-S 1.6 cooled 6 melts of about 101 atoms (starting temperature 3000 to 4100 K) at 67 to 91 K/ps, with its pressure corrected to DFT's, to 45% of their starting temperature, and then to 300 K in a few ps. VASP, in r²SCAN+rVV10 without spin, then relaxed each glass's atoms and volume at 0 K. Springs kept the hot anions from pairing. So fast a quench leaves more disorder than a real glass has, and the composition may really crystallise or unmix.", "cell": "Number 4 of 6. One cell's values scatter about the glass's.", "atoms_in_the_cell": {"Hf": 6, "Nb": 8, "O": 70, "Ta": 8, "Ti": 9}, "structure": {"method": "A learned potential's quench, last relaxed in r²SCAN+rVV10 by our DFT code.", "cubic_cell_side_angstrom": 11.056, "positions_angstrom": {"Hf": [[0.47, 3.66, 0.12], [4.1, 8.92, 5.6], [5.06, 10.64, 8.85], [1.35, 7.78, 4.61], [1.66, 4.79, 3.04], [8.73, 5.18, 10.37]], "Nb": [[0.24, 9.39, 8.89], [7.32, 6.83, 5.24], [9.51, 2.87, 2.29], [6.03, 2.45, 10.57], [4.16, 7.28, 2.14], [1.07, 0.19, 5.59], [8.62, 0.01, 9.13], [2.6, 9.72, 11.04]], "O": [[5.59, 2.9, 4.04], [7.13, 3.94, 10.27], [4.82, 2.3, 6.29], [5.11, 10.61, 4.64], [9.57, 8.17, 1.78], [0.08, 7.51, 8.6], [7.9, 4.05, 2.23], [9.52, 3.55, 0.3], [7.78, 6.84, 0.25], [4.6, 9.51, 7.34], [10.99, 9.25, 4.15], [10.96, 4.39, 2.31], [0.11, 2.0, 1.52], [4.01, 4.75, 5.63], [1.01, 0.6, 3.74], [6.07, 6.15, 6.72], [1.59, 5.7, 4.78], [2.2, 9.68, 5.31], [10.53, 11.05, 9.46], [6.1, 1.35, 9.12], [6.08, 1.12, 0.95], [5.28, 5.9, 2.89], [8.56, 0.9, 7.56], [1.19, 1.53, 6.98], [9.43, 2.71, 4.16], [0.57, 8.87, 11.0], [10.17, 0.29, 5.51], [2.93, 8.06, 0.81], [0.65, 5.29, 7.12], [2.09, 9.76, 9.21], [3.1, 5.56, 1.75], [3.47, 6.19, 8.07], [5.94, 8.26, 5.03], [8.25, 8.88, 5.42], [7.36, 9.88, 2.73], [7.75, 9.42, 0.28], [10.57, 5.95, 0.17], [2.85, 7.37, 6.04], [3.57, 0.89, 8.41], [10.08, 4.66, 8.8], [6.05, 7.62, 9.12], [9.22, 9.11, 8.99], [6.81, 5.02, 4.69], [8.22, 1.0, 10.66], [3.4, 8.09, 3.61], [5.68, 8.14, 1.61], [7.55, 0.54, 4.97], [8.65, 1.2, 2.13], [8.76, 6.33, 6.27], [2.39, 3.67, 7.46], [0.27, 9.87, 7.04], [4.23, 2.92, 10.2], [1.95, 4.84, 10.33], [7.42, 3.03, 6.23], [8.56, 6.63, 8.9], [7.0, 9.95, 8.93], [10.88, 7.58, 6.0], [2.98, 1.0, 5.47], [4.73, 5.69, 10.44], [2.0, 3.02, 3.73], [0.98, 7.03, 2.67], [2.13, 0.08, 1.07], [7.73, 7.11, 3.35], [5.21, 3.7, 1.31], [2.26, 3.19, 1.18], [0.56, 2.61, 9.51], [5.57, 4.18, 8.07], [3.74, 1.2, 2.89], [10.13, 2.89, 6.71], [4.38, 10.07, 10.61]], "Ta": [[0.42, 3.44, 7.85], [5.79, 4.05, 6.17], [0.02, 7.48, 1.11], [6.15, 4.24, 2.84], [3.54, 4.42, 0.13], [1.9, 1.58, 2.41], [8.8, 1.82, 5.79], [5.19, 6.02, 8.57]], "Ti": [[10.17, 6.32, 7.63], [3.14, 1.97, 7.13], [2.6, 5.51, 6.47], [10.05, 9.2, 5.62], [4.53, 1.31, 4.5], [7.61, 8.03, 1.74], [6.95, 9.98, 4.48], [7.56, 0.11, 1.17], [7.69, 8.17, 9.72]]}}, "density": {"method": "The volume that VASP's r²SCAN+rVV10 gave after the learned potential's quench.", "known_error": "It was 4% from the measured density (root mean square) in 45 oxide glasses and dense films.", "g_per_cm3": 5.91}, "thermal_conductivity": {"method": "Calculated by the harmonic theory of Allen and Feldman, in r²SCAN+rVV10 without spin, by our plane-wave PAW DFT code. That relaxed the cell's atoms again at its volume, to 0.003 eV/Å, and found its force constants by perturbation theory, at 500 eV and Γ. They were interpolated to 4×4×4 wavevectors, with the long-ranged forces of the Born charges. A mode's diffusivity sums its couplings to the others by the heat flux, and we gave that sum's delta function a Gaussian's standard deviation of 1.1 meV, which is four spacings of the lower half of the modes. The modes have Bose–Einstein statistics, and the structure is frozen at every temperature. Anharmonicity, the long free paths of sound waves, any electrons' heat and a film's interfaces are left out.", "known_error": "It usually reads low, and it failed its check on films. For about 55 bulk oxide glasses at room temperature, it gave a median 0.8 of the measured value, and 0.65 to 1.1 for eight in ten. About a quarter of those were measured as diffusivities, which we multiplied by our own heat capacities. For 19 oxide and nitride films the median was 0.8 too, but that range was 0.5 to 1.6, and it predicted the changes between one laboratory's films no better than assuming none. In–Zn and In–Ga–Zn oxides read 0.45 to 0.75, and no oxide of Hf or Zr could be checked. Other temperatures are nearly unchecked, and the cold values can be much lower still, as Si₃N₄'s was at 100 K.", "at_300_k_w_per_m_k": 0.817, "along_x_y_and_z_at_300_k_w_per_m_k": [0.864, 0.811, 0.775], "by_temperature_w_per_m_k": {"100 K": 0.404, "150 K": 0.56, "200 K": 0.673, "250 K": 0.756, "300 K": 0.817, "400 K": 0.896, "500 K": 0.942, "600 K": 0.97}}, "dielectric_response": {"method": "Perturbation theory in r²SCAN+rVV10 by our DFT code, on a shifted 2×2×2 mesh, with the ions' part from the harmonic modes at Γ. One soft mode can dominate that part in a cell.", "known_error": "These weren't themselves checked against measurements. In 356 oxide cells both constants were a median 2% above those of a method in VASP, whose static constant erred by about 25% against measured oxides. That one was 1.6 to 1.8 times too high for five of nine films with much La or Zr, and only 0.4 to 0.6 of the four highest measured constants, those of Nb₂O₅, SrTa₂O₆, LaLuO₃ and a bismuth borate.", "electronic_dielectric_constant": 4.64, "static_dielectric_constant": 21.9, "mean_born_charges_e": {"Hf": 5.29, "Nb": 6.27, "O": -2.57, "Ta": 6.5, "Ti": 5.09}}, "run_times": ["r²SCAN+rVV10 relaxation, perturbation theory with a field and Allen–Feldman sums in our DFT code (101 atoms): 759 s on 16 vCPUs (AMD EPYC)."]}